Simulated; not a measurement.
{"material": "amorphous SiO₂/largely crystalline HfO₂ with an oxide layer of 75% Ba and 25% Ta", "family": "dipole layers between amorphous silica and largely crystalline hafnia", "design": {"dopant": "Ta", "codopant": "Ba", "share": 75}, "added_cations_1e14_per_cm2": {"Ba": 5.44, "Ta": 1.81}, "method": "Learned potentials made this structure. NEP89 quenched the two films, and PET-MAD relaxed them, and then, with every mass set to 25 u, melted the middle of the stack at 5000 K, held it at 3200 K for 4.5 ps, cooled it to 1400 K in 9 ps and then to 100 K, and relaxed it. r²SCAN at 500 eV (PAW, Γ point, dipole correction) then relaxed it for up to 12 steps, towards 0.12 eV/Å. Atoms tagged 0 stayed where the potentials put them, and those tagged 2 moved as one body. The undoped stacks' and crystalline oxides' values were calculated beforehand in the DFT code, with the same PAW files. A threshold shift is the vacuum step of a blank, which is the same stack with a layer of HfO₂, less this stack's.", "check_against_measurements": "This method missed its check: for six elements, differences between mean shifts were 0.32 V off, where 0.25 was allowed and predicting no change gives 0.44. That supports a large change's direction, and not its size. The other quantities are unchecked. No measured shift was compared for Ba.", "limits": "There is no silicon channel, gate metal or fixed charge, and the layer was put at the interface by hand. The potentials have no explicit long-range electrostatics. PET-MAD's energies favour large dipoles more than r²SCAN's do, so it probably exaggerates differences between layers. The slab's free faces can set its gap. The melt's height is fixed by an assumed volume for each oxide, which the added thickness mostly repeats.", "note": "This is one small glass. Its step scatters from glass to glass by 0.6 to 1.2 V, depending on the layer, so only the mean of many is a prediction. A state's shares are as the DFT code divides it among the atoms, and another division would give other shares.", "zero_of_the_shifts": "The blank only adds HfO₂ to HfO₂, which should shift nothing, yet its vacuum step lies 0.26 ± 0.05 V from that of the stack with no layer, for an unknown cause. So the zero of these shifts is unsure by about that much, and those from the blank were mostly more negative than the measured ones.", "threshold_shift_of_all_cells_V": {"mean": -1.09, "standard_error": 0.079, "cells": 127, "mean_from_the_stack_with_no_layer": -0.825}, "r2SCAN": {"vacuum_step_hafnia_less_silica_eV": -0.383, "slab_gap_eV": 3.959, "highest_filled_state_shares": {"O": 0.94, "Si": 0.0, "Hf": 0.05, "Ba": 0.0, "Ta": 0.0}, "lowest_empty_state_shares": {"O": 0.4, "Si": 0.0, "Hf": 0.45, "Ba": 0.04, "Ta": 0.12}, "threshold_shift_V": -0.072, "largest_force_left_eV_per_angstrom": 0.105, "dopants": {"Ba": {"effective_coordination_number": 6.06, "oxygen_bond_angstrom": 2.74, "share_of_its_oxygens_on_Si": 0.43, "share_of_its_oxygens_on_Hf": 0.46}, "Ta": {"effective_coordination_number": 4.95, "oxygen_bond_angstrom": 1.944, "share_of_its_oxygens_on_Si": 0.3, "share_of_its_oxygens_on_Hf": 0.4}}, "Si_O_Si_bridges": 46, "oxygens_on_one_Si": 5, "O_O_bonds": 0}, "structure_from_the_learned_potentials": {"cell_angstrom": [10.5, 10.5, 30.0], "elements": "O O Si Si Si O O O Si O O Si O O Si O Si O Si Si O O O O O Si O Si O O O O Si O Si Si O O Si O O O O Si O O O O O O Si O O Si O O O O O O Si O Si O Si Si O O O Si Si O O O O O O O Hf O O Hf O Hf O Hf Hf O Hf O Hf Hf O O Hf O O O Hf O O O O O O Hf O O Hf O O Hf O O Hf O Hf O Hf O Hf Hf Hf O Hf O Hf O O O Hf O O O O O O O O O Hf O O Hf O O O O Ba Ta O Ta Ba Ba O O Ba Ba O O Ba O O", "tags": "1110001110011001101110100001111000000010001001111010111100111110101110002211112111212211122112112221222112211121111121111221221112121211221111121111111111111111111", "positions_angstrom": [[4.747, 9.098, 10.816], [9.234, 0.506, 10.959], [1.044, 6.87, 10.907], [5.177, 0.056, 6.989], [10.236, 8.836, 7.374], [8.065, 0.122, 8.688], [3.501, 4.178, 12.176], [1.119, 0.753, 10.702], [6.828, 2.244, 11.627], [1.141, 4.42, 7.768], [4.697, 5.555, 5.808], [3.325, 3.853, 10.604], [4.677, 3.199, 10.031], [2.021, 5.082, 5.403], [1.091, 3.98, 6.202], [0.213, 1.471, 13.104], [3.704, 8.432, 11.915], [6.965, 6.523, 6.951], [8.961, 9.877, 9.818], [5.899, 4.196, 9.69], [1.028, 6.488, 9.331], [5.476, 10.496, 8.552], [8.177, 6.651, 9.402], [4.266, 1.364, 6.589], [8.49, 2.088, 6.959], [3.159, 6.142, 5.934], [2.283, 10.496, 5.618], [5.08, 0.048, 10.121], [1.024, 5.416, 11.685], [2.162, 2.896, 10.089], [7.099, 3.284, 10.348], [9.384, 10.019, 6.578], [2.674, 8.983, 6.132], [4.204, 9.258, 6.709], [2.622, 1.268, 6.602], [8.585, 3.684, 6.615], [8.774, 4.814, 7.795], [2.877, 6.382, 7.521], [2.268, 1.316, 9.749], [6.706, 0.15, 6.382], [2.934, 7.616, 5.25], [1.292, 8.655, 6.963], [10.144, 7.593, 11.284], [8.154, 0.487, 7.11], [1.854, 2.555, 6.023], [8.124, 8.778, 10.657], [3.127, 5.188, 9.75], [8.015, 2.065, 12.675], [5.826, 5.148, 13.262], [9.471, 7.399, 7.182], [4.723, 3.872, 13.225], [7.084, 4.106, 6.024], [7.254, 7.118, 12.134], [10.18, 4.489, 11.922], [6.257, 0.79, 10.999], [4.592, 7.124, 12.414], [10.009, 3.853, 5.769], [5.543, 4.683, 8.172], [2.318, 7.81, 11.309], [8.914, 5.469, 11.605], [8.569, 7.117, 10.928], [5.791, 5.543, 10.594], [10.397, 1.502, 11.519], [2.164, 1.002, 8.161], [5.886, 6.249, 12.019], [2.068, 5.464, 8.584], [10.198, 3.081, 11.1], [3.664, 0.786, 10.326], [5.53, 2.627, 12.591], [8.352, 6.4, 7.814], [6.032, 5.204, 6.698], [10.206, 9.215, 8.955], [9.371, 3.282, 23.106], [1.865, 10.143, 22.487], [7.598, 0.982, 20.743], [8.855, 0.711, 15.039], [8.527, 6.911, 19.685], [9.592, 8.162, 17.279], [3.308, 8.543, 22.935], [6.402, 8.375, 15.546], [4.946, 3.145, 20.156], [8.832, 8.789, 18.988], [9.95, 8.627, 24.75], [5.97, 3.641, 22.041], [1.896, 1.548, 24.412], [3.077, 1.506, 22.749], [6.034, 9.798, 16.906], [4.91, 5.516, 21.86], [4.1, 1.487, 19.3], [4.125, 3.325, 22.901], [8.682, 1.364, 22.901], [0.646, 10.453, 20.775], [2.653, 8.26, 21.034], [6.806, 4.699, 23.646], [6.078, 10.344, 21.841], [4.01, 4.795, 17.773], [9.762, 6.977, 22.864], [7.208, 7.69, 24.677], [5.933, 6.563, 23.725], [2.01, 10.354, 19.138], [9.876, 10.118, 22.61], [1.501, 3.499, 22.612], [1.977, 8.594, 24.565], [6.538, 1.902, 22.729], [4.176, 9.066, 17.332], [0.622, 6.869, 24.325], [1.719, 6.758, 22.627], [10.317, 1.763, 21.254], [6.55, 7.367, 20.39], [10.127, 5.016, 21.29], [1.888, 4.974, 24.635], [1.189, 1.11, 17.692], [0.133, 5.251, 19.066], [5.986, 1.198, 18.311], [7.969, 1.346, 18.895], [6.497, 5.452, 19.451], [8.716, 5.186, 22.866], [4.611, 10.32, 20.255], [0.905, 3.466, 20.632], [8.296, 3.231, 18.51], [1.014, 6.737, 20.45], [3.019, 5.119, 22.926], [0.508, 3.331, 24.306], [4.655, 7.219, 19.649], [8.378, 8.486, 23.272], [9.892, 1.366, 24.594], [3.313, 8.631, 19.132], [7.792, 4.102, 21.262], [7.606, 8.977, 21.16], [7.375, 10.28, 23.27], [4.458, 5.167, 19.602], [9.912, 5.157, 24.646], [8.118, 10.313, 17.341], [5.392, 8.334, 22.488], [7.395, 6.727, 22.245], [6.803, 8.654, 18.758], [3.938, 6.71, 23.987], [4.304, 10.467, 23.173], [0.908, 2.729, 18.775], [10.491, 8.558, 20.344], [8.609, 4.9, 19.624], [2.565, 1.828, 20.809], [2.468, 5.009, 20.672], [0.684, 10.216, 24.2], [9.886, 0.285, 19.008], [9.293, 8.54, 14.518], [0.445, 2.398, 15.91], [2.009, 7.187, 18.74], [4.234, 7.385, 15.252], [9.542, 9.592, 15.976], [10.143, 4.14, 13.525], [9.592, 2.432, 14.563], [3.097, 0.967, 14.541], [8.453, 6.048, 14.376], [4.128, 3.601, 14.661], [3.103, 1.656, 17.506], [5.958, 3.102, 16.447], [7.268, 9.926, 13.25], [5.523, 0.61, 15.539], [0.812, 10.206, 16.201], [1.575, 4.673, 17.138], [8.297, 3.546, 15.302], [3.52, 9.265, 13.266]]}, "structure_after_r2SCAN": {"cell_angstrom": [10.5, 10.5, 30.0], "elements": "O O Si Si Si O O O Si O O Si O O Si O Si O Si Si O O O O O Si O Si O O O O Si O Si Si O O Si O O O O Si O O O O O O Si O O Si O O O O O O Si O Si O Si Si O O O Si Si O O O O O O O Hf O O Hf O Hf O Hf Hf O Hf O Hf Hf O O Hf O O O Hf O O O O O O Hf O O Hf O O Hf O O Hf O Hf O Hf O Hf Hf Hf O Hf O Hf O O O Hf O O O O O O O O O Hf O O Hf O O O O Ba Ta O Ta Ba Ba O O Ba Ba O O Ba O O", "tags": "1110001110011001101110100001111000000010001001111010111100111110101110002211112111212211122112112221222112211121111121111221221112121211221111121111111111111111111", "positions_angstrom": [[4.722, 9.016, 10.732], [9.2, 0.515, 10.891], [0.966, 6.803, 10.909], [5.177, 0.056, 6.989], [10.236, 8.836, 7.374], [8.065, 0.122, 8.688], [3.487, 4.086, 12.076], [1.102, 0.708, 10.669], [6.835, 2.144, 11.545], [1.141, 4.42, 7.768], [4.697, 5.555, 5.808], [3.336, 3.791, 10.508], [4.659, 3.097, 9.908], [2.021, 5.082, 5.403], [1.091, 3.98, 6.202], [0.175, 1.363, 13.033], [3.655, 8.314, 11.786], [6.965, 6.523, 6.951], [8.934, 9.839, 9.814], [5.914, 4.076, 9.633], [0.979, 6.408, 9.339], [5.476, 10.496, 8.552], [8.139, 6.636, 9.392], [4.266, 1.364, 6.589], [8.49, 2.088, 6.959], [3.159, 6.142, 5.934], [2.283, 10.496, 5.618], [5.044, -0.007, 10.098], [0.965, 5.394, 11.767], [2.139, 2.861, 10.04], [7.109, 3.131, 10.239], [9.384, 10.019, 6.578], [2.674, 8.983, 6.132], [4.204, 9.258, 6.709], [2.622, 1.268, 6.602], [8.585, 3.684, 6.615], [8.774, 4.814, 7.795], [2.877, 6.382, 7.521], [2.255, 1.281, 9.743], [6.706, 0.15, 6.382], [2.934, 7.616, 5.25], [1.292, 8.655, 6.963], [10.089, 7.554, 11.255], [8.154, 0.487, 7.11], [1.854, 2.555, 6.023], [8.084, 8.744, 10.643], [3.144, 5.159, 9.719], [8.013, 2.019, 12.612], [5.705, 5.067, 13.257], [9.471, 7.399, 7.182], [4.669, 3.74, 13.138], [7.084, 4.106, 6.024], [7.167, 7.035, 12.08], [10.111, 4.45, 11.974], [6.235, 0.697, 10.971], [4.5, 6.973, 12.23], [10.009, 3.853, 5.769], [5.543, 4.683, 8.172], [2.25, 7.76, 11.203], [8.863, 5.417, 11.578], [8.519, 7.068, 10.94], [5.809, 5.361, 10.597], [10.374, 1.469, 11.46], [2.164, 1.002, 8.161], [5.841, 6.127, 11.98], [2.068, 5.464, 8.584], [10.189, 3.063, 11.099], [3.634, 0.727, 10.349], [5.556, 2.573, 12.489], [8.352, 6.4, 7.814], [6.032, 5.204, 6.698], [10.206, 9.215, 8.955], [9.004, 2.651, 22.652], [1.499, 9.512, 22.033], [7.385, 0.328, 20.362], [8.569, 0.435, 14.788], [8.089, 6.337, 19.157], [9.186, 7.636, 16.711], [2.941, 7.912, 22.482], [6.079, 7.879, 15.211], [4.576, 2.579, 19.689], [8.457, 8.186, 18.483], [9.583, 7.995, 24.297], [5.596, 3.03, 21.578], [1.529, 0.917, 23.958], [2.71, 0.875, 22.295], [5.676, 9.307, 16.561], [4.535, 4.901, 21.404], [3.75, 0.894, 18.888], [3.758, 2.694, 22.448], [8.316, 0.732, 22.448], [0.285, 9.78, 20.328], [2.253, 7.664, 20.577], [6.44, 4.068, 23.193], [5.709, 9.716, 21.401], [3.626, 4.262, 17.336], [9.395, 6.345, 22.411], [6.842, 7.058, 24.223], [5.566, 5.932, 23.272], [1.685, 9.796, 18.733], [9.51, 9.487, 22.157], [1.134, 2.867, 22.159], [1.61, 7.963, 24.112], [6.093, 1.245, 22.184], [3.816, 8.579, 16.928], [0.256, 6.238, 23.872], [1.353, 6.127, 22.173], [10.003, 1.112, 20.81], [6.18, 6.764, 19.936], [9.756, 4.363, 20.768], [1.522, 4.342, 24.181], [0.848, 0.624, 17.309], [-0.33, 4.892, 18.509], [5.673, 0.606, 17.986], [7.669, 0.753, 18.518], [6.116, 4.839, 18.95], [8.349, 4.555, 22.413], [4.249, 9.71, 19.832], [0.555, 2.809, 20.229], [7.977, 2.622, 18.103], [0.659, 6.121, 19.932], [2.653, 4.488, 22.473], [0.141, 2.7, 23.853], [4.29, 6.638, 19.204], [8.012, 7.855, 22.818], [9.525, 0.735, 24.14], [2.961, 8.072, 18.709], [7.413, 3.518, 20.799], [7.242, 8.344, 20.71], [7.009, 9.648, 22.816], [4.058, 4.594, 19.159], [9.546, 4.526, 24.193], [7.766, 9.779, 16.943], [5.026, 7.703, 22.035], [7.027, 6.101, 21.785], [6.426, 8.114, 18.321], [3.571, 6.078, 23.533], [3.937, 9.836, 22.72], [0.583, 2.266, 18.347], [10.094, 7.93, 19.837], [8.242, 4.329, 19.15], [2.244, 1.259, 20.368], [2.085, 4.415, 20.197], [0.317, 9.585, 23.746], [9.596, -0.284, 18.52], [8.966, 8.309, 14.063], [0.164, 1.951, 15.69], [1.684, 6.626, 18.241], [3.839, 6.892, 14.956], [9.24, 9.249, 15.569], [10.001, 4.026, 13.553], [9.281, 2.195, 14.359], [2.754, 0.757, 14.273], [8.128, 5.916, 14.582], [3.986, 3.388, 14.508], [2.786, 1.108, 17.112], [5.698, 2.668, 16.287], [6.754, 9.642, 13.149], [5.307, 0.186, 15.212], [0.536, 9.737, 15.786], [1.188, 4.238, 16.654], [8.063, 3.299, 15.218], [3.494, 9.108, 13.151]]}, "run_times": ["melt and quench of 2 cells with the learned potential PET-MAD, 64 runs (163 atoms): 2,052 to 5,131 s each on 4 vCPUs (AMD EPYC, Intel Xeon).", "r²SCAN relaxation, 128 runs (163 atoms): 124 to 1,197 s each on 16 vCPUs (AMD EPYC, Intel Xeon).", "HSE06 single point, 4 runs (163 atoms): 412 to 1,347 s each on 16 vCPUs (AMD EPYC, Intel Xeon)."]}